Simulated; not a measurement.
{"formula": "Mg2SnS4", "space_group": "Pnma", "property": "point defect", "of": {"defect": "S vacancy", "site": ["S", "8d", 0.1683, 0.5041, 0.2428]}, "method": {"name": "DD-RSH-CAM supercell at one k-point, with the atoms held where r²SCAN left them after a search in PBEsol, and corrected for its size", "program": "VASP 6.6.1, with our DFT code for the band gap and the permittivities, and pydefect 0.10.1 for the correction", "known_error": "Seven anion vacancies' levels were 0.2 eV from measured ones on average."}, "notes": ["VASP then ran DD-RSH-CAM on three of the defect's structures and on the perfect cell, with the atoms held. Those are the states that were stable in r²SCAN or might become so, and the hybrid hasn't tested any other charge. The valence-band top is the perfect cell's highest level, moved by r²SCAN's step from its k-point to the true top, and the gap of 3.9 eV is DD-RSH-CAM's by our DFT code. These values leave out spin–orbit coupling, which hardly changes the ground state's gap. DD-RSH-CAM's share of exact exchange falls from 100% at short range to 20% at long range, which is the inverse of the crystal's electronic permittivity, and is half way between at 0.4 Å.", "Only the nearest neighbours are listed, so longer bonds may be left out.", "The remaining notes are on the crystal's structure and ground state.", "The gap in r²SCAN is typically 20 to 30% too narrow, by our tests."], "caution": "Some of these results are doubtful; see the notes after them.", "structure": {"cell": {"a": 13.011, "b": 7.541, "c": 6.242}, "sites": [["Mg", "4a", 0, 0, 0], ["Mg", "4c", 0.2306, 0.25, 0.4987], ["Sn", "4c", 0.41, 0.25, 0.9247], ["S", "4c", 0.0752, 0.25, 0.7511], ["S", "4c", 0.4078, 0.25, 0.3036], ["S", "8d", 0.1683, 0.5041, 0.2428]], "relaxed_in": "r²SCAN", "starting_structure": "a calculated one from the Materials Project"}, "values": {"host_band_gap_eV": 3.89, "stable_charges": [2, 0], "further_charges_may_be_stable": true, "transition_levels": [{"charges": "+2/0", "above_valence_band_eV": 1.57, "below_conduction_band_eV": 2.31}]}, "ground_state": {"method": "r²SCAN", "program": "our DFT code", "energy_above_hull_meV_per_atom": 10, "magnetic_order": "none"}, "notes_on_the_results": {"notes": ["Charges from +2 to 0 were calculated, in a supercell of 56 atoms whose images lie 9.8 Å apart. There, at one mean-value k-point, away from Γ, VASP relaxed ten defect structures with PBEsol, and then, with r²SCAN, the best at each charge that the defect held. A relaxation stops, often at its first step in the second functional, once it is predicted to gain under 4 meV more in the first or 8 meV in the second, and that gain is counted. One that runs out of steps may have up to 50 meV left. The size correction (after Kumagai and Oba) uses a static permittivity of 9.5 to 10.8 by axis. Of three sites it is on the one that is lowest at a charge of +2, by 0.41 and 0.93 eV in PBEsol. Its other charges were started only there, and on another site its levels may differ.", "As the Fermi level rises through the gap, the defect's charge seems to go from +2 to 0. (+2/0) lies 1.57 eV above the valence-band top and 2.31 eV below the conduction-band bottom. It takes more than one electron at once (negative U), and there the charge +1 lies 0.13 eV higher. No negative state was found to be stable in the gap.", "Counting from the valence-band top, the study from r²SCAN's energies, in HSE06's gap of 3.2 eV, has (+2/0) at 1.07 eV. That puts (+2/0) 2.17 eV below HSE06's conduction-band bottom.", "At a charge of +2, one Sn atom nearby moves 1.3 Å away from the site, and then has 5 S at 2.35 to 2.80 Å. At a charge of 0, its nearest Sn (at first 2.40 Å away) moves about 0.55 Å inwards, and its 3 nearest Mg (at first 2.62 to 2.74 Å away) move about 0.3 Å outwards.", "No run was made at a negative charge, since the search stops where PBEsol shows no level of the defect's own for more electrons, so such a state isn't ruled out.", "The study in r²SCAN has these doubts, which the hybrid hasn't tested. A separate search, for the crystal's doping limits, found this defect lower, with a formation energy at the valence-band top of 4.21 eV at a charge of −1 and 7.15 eV at −2, though perhaps on another site. So a stable charge or a level may be missing or wrong here."]}, "run_times": {"this_property": ["Our DFT code, r²SCAN DFPT permittivity and Born charges with their ground state (28 atoms, 24 k-points, further k-points of its own for the field's response): 74 s on 16 vCPUs (AMD EPYC).", "Our DFT code, RPA@r²SCAN dielectric matrix at one q-point with its ground state (28 atoms, 2 k-points, 2,555 empty bands, 100 eV screening cutoff): 3.7 min on 16 vCPUs (Intel Xeon).", "Our DFT code, DD-RSH-CAM single point (28 atoms, 18 k-points): 2.1 min on 32 vCPUs (Intel Xeon).", "Our DFT code, r²SCAN single point (28 atoms, 18 k-points): 11 s on 4 vCPUs (AMD EPYC).", "Our DFT code, HSE06 single point (28 atoms, 18 k-points): 98 s on 32 vCPUs (Intel Xeon).", "Our DFT code, r²SCAN single point with band energies (28 atoms, 32 k-points, bands at 4 k-points): 16 s on 4 vCPUs (AMD EPYC).", "Our DFT code, r²SCAN DFPT Γ-point phonons, permittivity and Born charges with their ground state (28 atoms, 24 k-points, further k-points of its own for the field's response): 2.8 min on 16 vCPUs (AMD EPYC).", "pydefect, finite-size charge corrections, 10 runs: 2 s each on 4 vCPUs, summing to 20 s.", "Its runs, timed or not, include those on the perfect crystal, and the semilocal search for the defect's structures."]}}